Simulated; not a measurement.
{"formula": "TlTaI6", "space_group": "C2/c", "property": "Bader charges", "method": {"name": "r²SCAN+rVV10, with Bader's analysis of the density", "program": "our DFT code", "known_error": "In our tests on over 100 crystals, our DFT code's and VASP's mean charges of an element differed by 0.01 e in the median, and by about 0.3 e at most, in perchlorates, where our DFT code's match a calculation with all the electrons."}, "notes": ["A Bader charge is not an oxidation state: in a salt it's usually smaller, and in an alloy it also counts how the atoms share the space.", "Our own script averages the atoms' charges, and gives any maximum of the density on a bond between two like atoms of a non-metal or metalloid to those atoms.", "The values leave out spin–orbit coupling.", "The remaining notes are on the crystal's structure and ground state.", "With spin–orbit coupling a gap in r²SCAN+rVV10 is usually too narrow, so it needn't be nearer the real one than the gap without."], "caution": "The crystal's structure or ground state is in some doubt; see the notes after the results.", "values": {"mean_charges_e": {"Tl": 0.65, "Ta": 1.91, "I": -0.43}, "mean_basin_volumes_Å3": {"Tl": 30.5, "Ta": 14.3, "I": 44.9}}, "structure": {"cell": {"a": 11.004, "b": 9.453, "c": 12.118, "beta": 95.02}, "sites": [["Tl", "4e", 0, 0.5255, 0.25], ["Ta", "4c", 0.25, 0.25, 0], ["I", "8f", 0.0221, 0.1684, 0.9147], ["I", "8f", 0.1834, 0.2131, 0.2132], ["I", "8f", 0.1794, 0.4707, 0.5007]], "relaxed_in": "r²SCAN+rVV10", "starting_structure": "a calculated one from the Alexandria database"}, "ground_state": {"method": "r²SCAN+rVV10", "program": "our DFT code", "energy_above_hull_meV_per_atom": 0, "magnetic_order": "none"}, "notes_on_the_results": {"notes": ["The remaining notes are on the crystal's structure and ground state.", "At its size, the gap in r²SCAN+rVV10 is typically 20 to 40% too narrow, by our tests, and can be under half the real one."]}, "run_times": {"this_property": ["Our DFT code, r²SCAN+rVV10 single point with Bader charges (16 atoms, 75 k-points): 32 s on 16 vCPUs (Intel Xeon)."]}}